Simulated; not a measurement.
{"film": "amorphous In₂O₃", "defect": "one N in place of an O", "series": "N atoms in place of O in amorphous In₂O₃, from site to site", "method": "Plane-wave PAW DFT in our DFT code, at the one k-point (¼, ¼, ¼) and at the film's own fixed lattice. r²SCAN found the structures, with the middle of a smooth cutoff at 330 eV in the searches and then at 540 eV. HSE06, DD-PBE0 and HISS are single points at those structures, at 510 eV. DD-PBE0 has 1/ε∞ = 0.243 of exact exchange, by the film's calculated ε∞, and HISS is a double range-separated hybrid. An even number of electrons was relaxed without spin, and then tested for a lower magnetic state in r²SCAN, but not in the hybrids. \"HSE06, relaxed\" is no single point, but has each structure converged again in HSE06. At each charge DFT relaxed starting structures about the site. Where a first round of those gave a form of the wanted sort, with an even number of electrons, a learned potential proposed more. The lowest form of that sort was taken, which needn't be the lowest in the cell. Where hops were searched, it then settled, step by step, into any lower minimum that it reaches with its charge kept, either over less than 0.2 eV or, if that minimum is no hop away, by a way no higher than its lowest hop. The film wasn't annealed about it. At −1 it's the ion N³⁻ at the chosen O's site, or within 2.5 Å of it. At 0 that N has one hole, and at +1 it's bonded to a neighbouring O, wherever the two then lie. A lone N with two holes, or one that is bonded to several O, wasn't searched. A single hole counts as trapped if two atoms have at least 0.45 of its spin in r²SCAN, by Hirshfeld's moments. r²SCAN tends to spread a hole, and to distort the film too little about it. It may find none where a hybrid would, and the hybrids' single points may bind one too weakly. That, or a missed form, would make the correlation energy U too low. A formation energy has the Fermi level at the same method's conduction edge, counts N from ½N₂ and O from ½O₂ at rest, and has Kumagai and Oba's correction for a charge's images. A level (q/q′) is the Fermi level at which those charges' lowest forms tie. Unless they say otherwise, levels are counted from the same method's conduction edge in the perfect cell, with its atoms at rest, so a positive one is in the band. The valence edge is that cell's highest filled level, and a level under it means that the holes would rather be in the band. Two charges' forms may lie at different places, and what is calculated from both then includes the energy of that move. The edges are from a 2×2×2 mesh through Γ. Electrons that spread over more than a quarter of the atoms are the band's, and give no value. Atoms' charges and spins, lengths and harmonic wavenumbers are r²SCAN's, the last with all but the defect's own atoms held. A free energy adds the ideal gases, those atoms' modes and an O₂'s spin states, less the chosen O's three modes for each O of the film that those atoms include or replace, and no other change in the film's vibrations or edges. To see whether the glass itself had relaxed, each of r²SCAN's forms was undone and relaxed, which can miss a gain. A form one hop away wasn't, and may include one. It's the end of a hop that was recorded, and others may end lower. In, Ga and Zn count as bonded to O, F or N within 2.65, 2.35 and 2.5 Å, and to Cl within 0.35 more. Two anions are bonded within 2.1 Å, or 2.3 with Cl. A metal's count of O leaves out an added O₂. Its bond to O is broken or made if it passes that length by 0.15 Å on both sides. Coordinates are in Å from the middle of the defect's anions, or from the O that has most of a lone hole, as are a form's distances to the chosen site and to other forms. The film's change leaves out any atom that is added or taken out, with its bonds.", "film's_making": "The film is modelled by 7 cubic, periodic and stoichiometric cells of 180 atoms, with no surface and no hydrogen of their own. A learned potential cooled each from a melt, at 30 K/ps from 1,900 to 700 K, at no pressure. Most compositions were cooled more slowly, but those like this one then tend to crystallise. 5 more of this film's cells were dropped for beginning to crystallise. r²SCAN relaxed the cells to zero pressure, though a cube keeps a shear stress of about 1 GPa, and aged them: it put a vacancy (neutral, and +2) or a proton at each O, or a hydride beside each metal atom, relaxed, undid that and relaxed again, and kept any form that was over 0.04 eV lower with no O–O or metal–metal bond. A wider search can still find lower ones. A sputtered or ALD film isn't made so, and its structure may differ.", "known_errors": "At 30 sites of ten such defects in three compositions, r²SCAN's search was repeated with up to twice the starts and other random shakes. Of their 55 forms, 51 kept their energy within 0.05 eV. The other four differed by 0.3 to 0.5 eV (20 to 35% of r²SCAN's mean gap), two each way, so a search can miss a lower form. In cells four times as large, relaxed again in r²SCAN at the lower cutoff and with no new search, 55 formation energies moved by 0.13 eV, and 39 levels by 0.12 (root mean squares; both about 9% of that gap). Those of charged added O, of two holes and of two trapped electrons moved by up to 0.5. At the same structures, 16 r²SCAN levels differed in VASP by 0.04 eV, and 47 formation energies by 0.08 (root mean squares; 3 and 6% of that gap). From each method's conduction edge, 27 two-electron levels of added O, and of N, F or Cl in an O's place, lay on average 0.60 eV higher in r²SCAN than in the RPA with G₀W₀'s edge, and 0.42 higher in HSE06 (20 and 14% of G₀W₀'s gap). DD-PBE0's and HISS's differed from the RPA's by 2 and 4% of it (root mean squares).", "lab_check": "No energy or level of this defect in an amorphous film was compared with a measurement, so those and their trends with composition are unchecked. In crystals, the enthalpies of making Zn₃N₂, GaN and InN from their metals' oxides and N₂, with O₂ given off, were compared with measured ones, at 298 K and with r²SCAN's harmonic modes. HSE06's were 8% too low (0.39 eV for each N; a root mean square), which misses our bar of 0.2 eV, DD-PBE0's 8%, r²SCAN's 6% and HISS's 3%. HSE06's changes between metals were off by 22% of the measured changes, within our bar of 50%. In crystalline ZnO, the (0/−1) level's depth under the conduction edge was compared with a measured optical threshold. HSE06's was 45% too shallow (0.95 eV), which misses our bar of 0.3 eV, r²SCAN's 72%, DD-PBE0's 30% and HISS's 27%, though a threshold can overstate a level's depth. There HSE06 puts most of the neutral form's hole on N, as is observed. The level's change between oxides is unchecked. HSE06's gap of amorphous InGaZnO₄ is 21% under measured ones, and DD-PBE0's and HISS's are 8 to 9% over.", "cell": {"atoms": "In72 O108", "side_Å": 13.44, "film's_density_g/cm³": 6.77}, "site": "cell 4, site 116 (In4), an O that was chosen at random, apart from its cell's others", "that_O_in_the_perfect_film": {"its_metals_(and_how_many_O_each_has)": "In at 2.15 Å (5 O), In at 2.17 Å (6 O), In at 2.20 Å (5 O), In at 2.33 Å (6 O)", "Bader_charge_e": -1.29, "electron's_potential_energy_over_the_mean_at_O_eV": -0.35, "atoms_within_3.5_Å_of_it_xyz": "O 0.00 0.00 0.00; In -0.29 -0.38 -2.09; In -1.74 0.38 1.24; In 2.00 -0.76 0.53; In 0.77 2.15 0.42; O 2.48 1.21 -0.12; O -2.78 1.26 -0.33; O -0.72 2.34 1.86; O 0.40 -3.06 -0.21; O 1.40 0.97 2.63; O -2.63 -1.63 0.71; O -0.24 2.93 -1.26; O 1.46 -2.00 2.24; O 0.83 0.94 -3.21"}, "cell's_gap_eV": {"r²SCAN": 0.99, "HSE06": 1.93, "DD-PBE0": 2.55, "HISS": 2.83, "HSE06, relaxed": 2.04}, "calculated_static_permittivity_in_the_correction": 15.9, "charges": [{"charge": "+1", "starting_structures": "33, of which 1 shared their charge with a band, or had no bond to hold it", "it_is": "N bonded to an O", "bonds": ["O–N at 1.538 Å"], "its_anions": [{"atom": "O", "its_metals_(and_how_many_O_each_has)": "In at 2.09 Å (5 O), In at 2.29 Å (5 O)", "Bader_charge_e": -0.9}, {"atom": "N", "its_metals_(and_how_many_O_each_has)": "In at 2.17 Å (4 O), In at 2.18 Å (4 O), In at 2.34 Å (5 O)", "Bader_charge_e": -0.86}], "from_the_chosen_site_Å": 1.64, "film's_change": {"furthest_move": "O by 0.81 Å", "move_over_0.5_Å": "1 O", "bonds_broken": "1 In–O"}, "atoms_within_3.5_Å_xyz": "O 0.00 -0.77 0.02; N 0.00 0.77 -0.02; In 2.10 0.92 0.51; In -1.88 -1.43 -0.60; In -0.28 1.18 -2.14; O 1.53 -0.32 2.29; In -1.69 1.89 1.15; In 0.72 -2.15 1.70; O -2.81 -0.02 0.71; O -1.71 -0.47 -2.43; O 2.93 -0.43 -0.84; O 1.08 -0.34 -3.21; In 2.04 -1.91 -2.05", "its_own_atoms'_wavenumbers_cm⁻¹": [722, 580, 505, 484, 299, 218], "highest_filled_Kohn–Sham_level,_where_it's_over_the_valence_edge_and_lies_at_the_defect,_from_the_conduction_edge_eV": {"HSE06, relaxed": -1.84}, "formation_energy_eV": {"r²SCAN": 5.18, "HSE06": 5.21, "DD-PBE0": 5.5, "HISS": 5.89, "HSE06, relaxed": 5.24}, "of_which_the_images'_correction_in_r²SCAN_eV": 0.08, "to_add_for_a_free_energy_eV": {"against": "1 bar of N₂ and 0.2 bar of O₂"}}, {"charge": "0", "starting_structures": "7, of which 1 shared their charge with a band, or had no bond to hold it", "its_anions": [{"atom": "N", "its_metals_(and_how_many_O_each_has)": "In at 2.15 Å (4 O), In at 2.18 Å (4 O), In at 2.21 Å (5 O), In at 2.61 Å (5 O)", "Bader_charge_e": -1.14, "spin": 0.75}], "atoms_with_at_least_0.1_of_the_hole's_spin": [{"atom": "N", "its_metals_(and_how_many_O_each_has)": "In at 2.15 Å (4 O), In at 2.18 Å (4 O), In at 2.21 Å (5 O), In at 2.61 Å (5 O)", "Bader_charge_e": -1.14, "spin": 0.75, "is_the_defect's_own_atom": true}], "from_the_chosen_site_Å": 0.18, "film's_change": {"furthest_move": "In by 0.18 Å"}, "atoms_within_3.5_Å_xyz": "N 0.00 0.00 0.00; In -0.29 -0.23 -2.12; In 2.02 -0.63 0.50; In -1.74 0.59 1.22; In 0.85 2.41 0.56; O 2.41 1.37 -0.17; O 0.40 -2.90 -0.21; O -2.63 -1.45 0.70; O -2.78 1.49 -0.34; O 1.41 1.21 2.66; O -0.72 2.53 1.90; O 1.48 -1.83 2.27; O -0.20 3.06 -1.17; In -1.66 -2.90 -0.54; O -1.64 -1.91 -2.37", "formation_energy_eV": {"r²SCAN": 4.57, "HSE06": 4.6, "DD-PBE0": 4.61, "HISS": 4.68, "HSE06, relaxed": 4.59}}, {"charge": "−1", "starting_structures": "25", "it_is": "a nitride ion", "its_anions": [{"atom": "N", "its_metals_(and_how_many_O_each_has)": "In at 2.11 Å (4 O), In at 2.13 Å (4 O), In at 2.13 Å (5 O), In at 2.22 Å (4 O)", "Bader_charge_e": -1.52}], "from_the_chosen_site_Å": 0.06, "film's_change": {"furthest_move": "O by 0.36 Å", "bonds_broken": "1 In–O", "bonds_made": "1 In–O"}, "atoms_within_3.5_Å_xyz": "N 0.00 0.00 0.00; In -0.35 -0.36 -2.06; In 1.93 -0.75 0.51; In -1.73 0.34 1.20; In 0.69 2.08 0.32; O 2.57 1.31 0.01; O -0.71 2.38 1.87; O -2.86 1.20 -0.33; O 1.35 0.91 2.71; O 0.36 -3.17 -0.23; O -2.69 -1.67 0.72; O -0.30 2.96 -1.32; O 1.41 -2.07 2.27; O 0.77 0.93 -3.26", "its_own_atoms'_wavenumbers_cm⁻¹": [623, 576, 425], "highest_filled_Kohn–Sham_level,_where_it's_over_the_valence_edge_and_lies_at_the_defect,_from_the_conduction_edge_eV": {"r²SCAN": -0.47, "HSE06": -1.27, "DD-PBE0": -1.89, "HISS": -2.05, "HSE06, relaxed": -1.38}, "formation_energy_eV": {"r²SCAN": 4.37, "HSE06": 4.1, "DD-PBE0": 3.83, "HISS": 3.83, "HSE06, relaxed": 4.04}, "of_which_the_images'_correction_in_r²SCAN_eV": 0.08, "to_add_for_a_free_energy_eV": {"against": "1 bar of N₂ and 0.2 bar of O₂", "100 °C": -0.04}}], "between_the_charges'_forms_in_r²SCAN_Å": {"+1 and 0": 1.5, "+1 and −1": 1.7, "0 and −1": 0.2}, "levels_from_the_conduction_edge_eV": {"(+1/−1)": {"r²SCAN": -0.41, "HSE06": -0.56, "DD-PBE0": -0.83, "HISS": -1.03, "HSE06, relaxed": -0.6}, "(+1/0)": {"r²SCAN": -0.61, "HSE06": -0.61, "DD-PBE0": -0.89, "HISS": -1.21, "HSE06, relaxed": -0.64}, "(0/−1)": {"r²SCAN": -0.2, "HSE06": -0.5, "DD-PBE0": -0.77, "HISS": -0.85, "HSE06, relaxed": -0.55}}, "those_levels_over_the_valence_edge_eV": {"(+1/−1)": {"r²SCAN": 0.59, "HSE06": 1.37, "DD-PBE0": 1.71, "HISS": 1.81, "HSE06, relaxed": 1.45}, "(+1/0)": {"r²SCAN": 0.38, "HSE06": 1.31, "DD-PBE0": 1.65, "HISS": 1.63, "HSE06, relaxed": 1.4}, "(0/−1)": {"r²SCAN": 0.79, "HSE06": 1.42, "DD-PBE0": 1.77, "HISS": 1.99, "HSE06, relaxed": 1.49}}, "correlation_energy_U,_the_second_electron's_level_less_the_first's_eV": {"r²SCAN": 0.41, "HSE06": 0.11, "DD-PBE0": 0.12, "HISS": 0.36, "HSE06, relaxed": 0.09}, "stablest_of_these_charges_at_the_conduction_edge,_before_any_hop": {"r²SCAN": "−1", "HSE06": "−1", "DD-PBE0": "−1", "HISS": "−1", "HSE06, relaxed": "−1"}, "those_methods_agree_on_it": true, "formation_energy_of_this_site's_bare_vacancy,_before_any_settling_elsewhere,_by_charge_eV": {"+2": {"r²SCAN": 2.98, "HSE06": 2.67, "DD-PBE0": 3.25, "HISS": 3.52}, "0": {"r²SCAN": 3.7, "HSE06": 3.17, "DD-PBE0": 3.2, "HISS": 3.34, "HSE06, relaxed": 3.15}}, "energy_of_filling_it_from_½N₂,_with_electrons_at_the_conduction_edge_eV": {"from charge 0 to −1": {"r²SCAN": 0.67, "HSE06": 0.92, "DD-PBE0": 0.64, "HISS": 0.49, "HSE06, relaxed": 0.9}, "from charge +2 to −1": {"r²SCAN": 1.39, "HSE06": 1.43, "DD-PBE0": 0.58, "HISS": 0.31}}, "note_on_the_runs": "A run of rough relaxations has up to four, with the time of all and the steps of the longest.", "run_times": ["rough r²SCAN relaxations of a search, in our DFT code, 26 runs (180 atoms): 81 to 1,720 s each on 4 vCPUs (AMD EPYC, Intel Xeon).", "relaxations with a learned potential, and not DFT, 2 runs (180 atoms): 4 s each on one shared H100.", "r²SCAN relaxation and single point, in our DFT code, 3 runs (180 atoms): 208 to 1,233 s each on 8 vCPUs (AMD EPYC, Intel Xeon).", "single points in HSE06, DD-PBE0, HISS, with the search for lower states, in our DFT code, 3 runs (180 atoms): 53 to 134 s each on one H100.", "HSE06 relaxation and single point, in our DFT code, 3 runs (180 atoms): 25 to 65 s each on one H100.", "r²SCAN force constants by finite differences, in our DFT code, 3 runs (180 atoms): 213 to 495 s each on 8 vCPUs (AMD EPYC).", "the molecule N₂ in each method, with its modes, in our DFT code (2 atoms): 178 s on 8 vCPUs (Intel Xeon).", "the molecule O₂ in each method, in our DFT code (2 atoms): 53 s on one H200.", "rough r²SCAN relaxations of a search, in our DFT code (180 atoms): 16 s on one H200.", "r²SCAN relaxation and single point, in our DFT code (180 atoms): 17 s on one H200.", "single points in HSE06, DD-PBE0, HISS, with the search for lower states, in our DFT code (180 atoms): 40 s on one H200.", "HSE06 relaxation and single point, in our DFT code (180 atoms): 30 s on one H200.", "single points in r²SCAN, HSE06, DD-PBE0, HISS, with the search for lower states, in our DFT code (180 atoms): 139 s on one H200.", "single points in HSE06, with the search for lower states, in our DFT code (180 atoms): 42 s on one H200."]}